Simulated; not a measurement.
{"pair": "Fe–Pd", "atomic_numbers": [26, 46], "series": ["Short-range repulsion between Fe and another atom", "Short-range repulsion between Pd and another atom"], "about": "The energy of two neutral atoms as they're pushed together, over that of the separate atoms in the same method. It sets how an ion scatters and slows in plasma etching, sputtering and implantation. Each value is that of the lowest electronic state found with the nuclei at rest. A real collision can be too fast to stay in that state, and can eject electrons, and in a solid the neighbours change the last few eV.", "method": "All-electron calculations in PySCF, spin-unrestricted, with scalar relativity (spin-free X2C), Gaussian nuclei, density fitting and no spin–orbit coupling. The basis is Dyall's uncontracted all-electron triple-zeta one, to which we added even-tempered diffuse functions, and d and f functions in its gaps. It has no counterpoise correction. Of the functionals, r²SCAN is the main one, and only ωB97M-V has a term for dispersion.", "search": "At each distance r²SCAN searched the spins and the numbers of filled σ, π, δ and φ orbitals, in the like double-zeta basis, with real orbitals and the symmetry C2v. It moved one electron at a time, tried the neighbouring distances' configurations and orbitals, and tried opposite spins on the two atoms. The other methods ranked up to twelve of its configurations within 2 eV of its lowest, in that basis. Its own lowest few and each of theirs were then run in the triple-zeta basis, where each method gives its lowest. They all start from r²SCAN's orbitals, so they can miss a state that it puts higher or lacks, as where Hartree–Fock would part the two spins further, or slide into another of the same symmetry. No solution's stability was tested, so one may be a saddle point, and too high. For each free atom, up to eight within 2 eV were run in every method. A d-block atom was also run from every high-spin filling of its s and d orbitals, and of their hybrids. Under about 100 eV, Hartree–Fock then made a like search of its own for the pair, and gives the lower of its two results. MP2 and CCSD(T) weren't run on that search's states.", "correlated_methods": "CCSD(T) is unrestricted MP2 in the triple-zeta basis, plus the difference between CCSD(T) and MP2 in the double-zeta one, without its highest empty orbitals. For the pair it's the lowest over the configurations that are lowest in r²SCAN, ωB97M-V or MP2. A run with an amplitude over 0.6 has broken down, and isn't counted, for the pair or for an atom. CCSD(T) also needs the same Hartree–Fock determinant in both bases. So under 100 eV it isn't given where a jump in the difference between their MP2 correlation energies suggests otherwise, as at about 0.2% of points. MP2 and CCSD(T) correlate the outer 34 of the 72 electrons, and are given only at distances where a gap still lies between those and the rest. In MP2 tests of four heavy pairs that freeze shallow shells, that raised the repulsion by up to 4% at 20 to 110 eV, and by up to 16% at a few eV.", "formulas": "ZBL, Kr–C and Molière aren't calculations of this pair. They're the general screened Coulomb formulas that simulators of sputtering and implantation use, with the last two on Firsov's screening length, as in SDTrimSP's manual (Mutzke et al., report IPP 2019-02).", "numerical_checks": "A sample of 89 pairs was searched again, about twice as widely. Atoms with open d shells are the hardest to search, and there is one such atom in 39 of those pairs, and two in 14. Of the sample's 1845 distances, the second search was over 0.05 eV lower at 5 (at worst by 0.08 eV, for Mg–La at 2.2 Å, or 4% of its energy of 2.11 eV), and the first at 4 (at worst by 0.12 eV, for Br–Zr at 2 Å, or 7.1% of its energy of -1.67 eV). At 24 test geometries of 12 pairs, a much finer grid, exact integrals on the same density, and dropping fewer nearly dependent functions each moved r²SCAN's repulsion by at most 0.004 eV, and at most 0.7%.", "lab_check": "This sort of pair hasn't been checked against measurements, which we have only for pairs of noble gases. Pairs of noble gases missed our check against 26 curves of 14 pairs, which were fitted to the scattering of fast beams between 1954 and 1974, and mostly come from one review (Leonas, Sov. Phys. Usp. 15, 266 (1973)). At the middles of those curves, from 0.4 to 78 eV, r²SCAN's closest approach is off by a mean 5.4% (the mark was 5%, the signed mean is +3.7% and the worst 13%), CCSD(T)'s by 5.4% and the ZBL formula's by 9.7%. In its changes between pairs, of a mean 0.61 Å, r²SCAN is off by 21% (the mark was a third), with the right sign in 219 of the 222 over 0.1 Å.", "doubts": ["Some of these results are doubtful; see the notes after them."], "free_atoms_in_r²SCAN": {"Fe": {"spin": 4, "highest_filled_level_eV": -4.53}, "Pd": {"spin": 0, "highest_filled_level_eV": -4.03, "spin_in_other_methods": {"Hartree–Fock": 2}}}, "energies_eV": [{"distance_Å": 0.3, "r²SCAN": 7712.7, "LDA": 7693.2, "PBE0": 7708.7, "ωB97M-V": 7713.5, "Hartree–Fock": 7720.7, "MP2": 7717.8, "CCSD(T)": 7718.4, "ZBL": 7809.0, "Kr–C": 7625.2, "Molière": 7967.4}, {"distance_Å": 0.35, "r²SCAN": 5181.2, "LDA": 5165.7, "PBE0": 5178.4, "ωB97M-V": 5182.2, "Hartree–Fock": 5187.9, "MP2": 5185.0, "CCSD(T)": 5185.6, "ZBL": 5265.3, "Kr–C": 5154.1, "Molière": 5615.6}, {"distance_Å": 0.4, "r²SCAN": 3600.5, "LDA": 3587.4, "PBE0": 3598.2, "ωB97M-V": 3601.5, "Hartree–Fock": 3605.5, "MP2": 3603.9, "CCSD(T)": 3604.1, "ZBL": 3672.4, "Kr–C": 3594.6, "Molière": 4085.1}, {"distance_Å": 0.45, "r²SCAN": 2577.3, "LDA": 2566.2, "PBE0": 2575.5, "ωB97M-V": 2578.6, "Hartree–Fock": 2581.8, "MP2": 2580.7, "CCSD(T)": 2580.7, "ZBL": 2631.9, "Kr–C": 2571.0, "Molière": 3039.8}, {"distance_Å": 0.5, "r²SCAN": 1896.2, "LDA": 1886.9, "PBE0": 1895.2, "ωB97M-V": 1898.0, "Hartree–Fock": 1901.6, "MP2": 1899.5, "CCSD(T)": 1900.0, "ZBL": 1928.6, "Kr–C": 1877.6, "Molière": 2300.1}, {"distance_Å": 0.6, "r²SCAN": 1017.1, "LDA": 1010.4, "PBE0": 1016.4, "ωB97M-V": 1018.7, "Hartree–Fock": 1021.0, "MP2": 1018.5, "CCSD(T)": 1019.0, "ZBL": 1090.8, "Kr–C": 1053.3, "Molière": 1364.2}, {"distance_Å": 0.7, "r²SCAN": 552.9, "LDA": 548.1, "PBE0": 552.7, "ωB97M-V": 554.6, "Hartree–Fock": 556.3, "MP2": 553.6, "CCSD(T)": 554.3, "ZBL": 650.1, "Kr–C": 622.6, "Molière": 835.7}, {"distance_Å": 0.8, "r²SCAN": 316.3, "LDA": 312.6, "PBE0": 316.4, "ωB97M-V": 318.1, "Hartree–Fock": 320.1, "MP2": 316.4, "CCSD(T)": 317.5, "ZBL": 402.8, "Kr–C": 382.6, "Molière": 523.5}, {"distance_Å": 0.9, "r²SCAN": 188.4, "LDA": 185.4, "PBE0": 188.9, "ωB97M-V": 190.3, "Hartree–Fock": 193.0, "MP2": 188.1, "CCSD(T)": 189.6, "ZBL": 257.2, "Kr–C": 242.1, "Molière": 333.3}, {"distance_Å": 1.0, "r²SCAN": 115.0, "LDA": 112.1, "PBE0": 115.6, "ωB97M-V": 116.8, "Hartree–Fock": 120.5, "MP2": 114.2, "CCSD(T)": 116.2, "ZBL": 168.4, "Kr–C": 156.6, "Molière": 214.9}, {"distance_Å": 1.1, "r²SCAN": 71.09, "LDA": 68.27, "PBE0": 71.94, "ωB97M-V": 72.96, "Hartree–Fock": 77.65, "MP2": 69.48, "CCSD(T)": 72.22, "ZBL": 112.6, "Kr–C": 103.0, "Molière": 139.9}, {"distance_Å": 1.2, "r²SCAN": 44.1, "LDA": 41.31, "PBE0": 45.06, "ωB97M-V": 45.96, "Hartree–Fock": 51.7, "MP2": 42.47, "CCSD(T)": 45.22, "ZBL": 76.73, "Kr–C": 68.65, "Molière": 91.91}, {"distance_Å": 1.3, "r²SCAN": 27.18, "LDA": 24.49, "PBE0": 28.27, "ωB97M-V": 29.15, "Hartree–Fock": 34.25, "MP2": 25.61, "CCSD(T)": 28.25, "ZBL": 53.19, "Kr–C": 46.22, "Molière": 60.79}, {"distance_Å": 1.4, "r²SCAN": 16.02, "LDA": 13.86, "PBE0": 17.42, "ωB97M-V": 18.37, "Hartree–Fock": 22.92, "MP2": 15.75, "CCSD(T)": 17.59, "ZBL": 37.45, "Kr–C": 31.37, "Molière": 40.44}, {"distance_Å": 1.5, "r²SCAN": 8.873, "LDA": 7.135, "PBE0": 10.17, "ωB97M-V": 11.07, "Hartree–Fock": 14.77, "MP2": 9.934, "CCSD(T)": 10.33, "ZBL": 26.75, "Kr–C": 21.43, "Molière": 27.04}, {"distance_Å": 1.6, "r²SCAN": 4.252, "LDA": 2.68, "PBE0": 5.354, "ωB97M-V": 6.174, "Hartree–Fock": 9.3, "MP2": 5.454, "CCSD(T)": 5.473, "ZBL": 19.36, "Kr–C": 14.72, "Molière": 18.16}, {"distance_Å": 1.8, "r²SCAN": -0.549, "LDA": -1.795, "PBE0": 0.371, "ωB97M-V": 1.066, "Hartree–Fock": 3.389, "MP2": 0.692, "CCSD(T)": 0.507, "ZBL": 10.5, "Kr–C": 7.037, "Molière": 8.288}, {"distance_Å": 2.0, "r²SCAN": -2.241, "LDA": -3.246, "PBE0": -1.447, "ωB97M-V": -0.848, "Hartree–Fock": 0.897, "MP2": -1.1, "CCSD(T)": -1.288, "ZBL": 5.925, "Kr–C": 3.41, "Molière": 3.829}], "closest_approach": {"about": "The turning point of a head-on collision with that energy in the centre-of-mass frame, by interpolating each method's energies.", "values": [{"energy_eV": 1, "distance_Å": {"r²SCAN": 1.711, "LDA": 1.654, "PBE0": 1.76, "ωB97M-V": 1.804, "Hartree–Fock": 1.985, "MP2": 1.779, "CCSD(T)": 1.768, "ZBL": 2.692, "Kr–C": 2.345, "Molière": 2.354}, "formulas'_errors_in_%_of_r²SCAN's_distance": {"ZBL": 57.4, "Kr–C": 37.1, "Molière": 37.6}, "of_the_methods_but_Hartree–Fock": {"spread_in_%_of_r²SCAN's_distance": 8.8, "against_ZBL": "all stop the atoms closer together"}}, {"energy_eV": 3, "distance_Å": {"r²SCAN": 1.637, "LDA": 1.591, "PBE0": 1.671, "ωB97M-V": 1.701, "Hartree–Fock": 1.821, "MP2": 1.68, "CCSD(T)": 1.676, "ZBL": 2.253, "Kr–C": 2.036, "Molière": 2.064}, "formulas'_errors_in_%_of_r²SCAN's_distance": {"ZBL": 37.7, "Kr–C": 24.4, "Molière": 26.1}, "of_the_methods_but_Hartree–Fock": {"spread_in_%_of_r²SCAN's_distance": 6.7, "against_ZBL": "all stop the atoms closer together"}}, {"energy_eV": 10, "distance_Å": {"r²SCAN": 1.481, "LDA": 1.452, "PBE0": 1.503, "ωB97M-V": 1.519, "Hartree–Fock": 1.585, "MP2": 1.499, "CCSD(T)": 1.506, "ZBL": 1.817, "Kr–C": 1.704, "Molière": 1.752}, "formulas'_errors_in_%_of_r²SCAN's_distance": {"ZBL": 22.7, "Kr–C": 15.1, "Molière": 18.3}, "of_the_methods_but_Hartree–Fock": {"spread_in_%_of_r²SCAN's_distance": 4.5, "against_ZBL": "all stop the atoms closer together"}}, {"energy_eV": 30, "distance_Å": {"r²SCAN": 1.28, "LDA": 1.262, "PBE0": 1.287, "ωB97M-V": 1.294, "Hartree–Fock": 1.333, "MP2": 1.268, "CCSD(T)": 1.287, "ZBL": 1.465, "Kr–C": 1.412, "Molière": 1.474}, "formulas'_errors_in_%_of_r²SCAN's_distance": {"ZBL": 14.5, "Kr–C": 10.3, "Molière": 15.2}, "of_the_methods_but_Hartree–Fock": {"spread_in_%_of_r²SCAN's_distance": 2.5, "against_ZBL": "all stop the atoms closer together"}}, {"energy_eV": 100, "distance_Å": {"r²SCAN": 1.029, "LDA": 1.023, "PBE0": 1.03, "ωB97M-V": 1.033, "Hartree–Fock": 1.042, "MP2": 1.027, "CCSD(T)": 1.031, "ZBL": 1.13, "Kr–C": 1.107, "Molière": 1.18}, "formulas'_errors_in_%_of_r²SCAN's_distance": {"ZBL": 9.9, "Kr–C": 7.6, "Molière": 14.7}, "of_the_methods_but_Hartree–Fock": {"spread_in_%_of_r²SCAN's_distance": 0.9, "against_ZBL": "all stop the atoms closer together"}}, {"energy_eV": 300, "distance_Å": {"r²SCAN": 0.81, "LDA": 0.808, "PBE0": 0.81, "ωB97M-V": 0.811, "Hartree–Fock": 0.812, "MP2": 0.81, "CCSD(T)": 0.811, "ZBL": 0.865, "Kr–C": 0.852, "Molière": 0.924}, "formulas'_errors_in_%_of_r²SCAN's_distance": {"ZBL": 6.8, "Kr–C": 5.3, "Molière": 14.1}, "of_the_methods_but_Hartree–Fock": {"spread_in_%_of_r²SCAN's_distance": 0.4, "against_ZBL": "all stop the atoms closer together"}}, {"energy_eV": 1000, "distance_Å": {"r²SCAN": 0.603, "LDA": 0.602, "PBE0": 0.603, "ωB97M-V": 0.603, "Hartree–Fock": 0.603, "MP2": 0.603, "CCSD(T)": 0.603, "ZBL": 0.616, "Kr–C": 0.609, "Molière": 0.663}, "formulas'_errors_in_%_of_r²SCAN's_distance": {"ZBL": 2.2, "Kr–C": 1.1, "Molière": 10.0}, "of_the_methods_but_Hartree–Fock": {"spread_in_%_of_r²SCAN's_distance": 0.2, "against_ZBL": "all stop the atoms closer together"}}, {"energy_eV": 3000, "distance_Å": {"r²SCAN": 0.4268, "LDA": 0.4262, "PBE0": 0.4267, "ωB97M-V": 0.4268, "Hartree–Fock": 0.427, "MP2": 0.4269, "CCSD(T)": 0.4269, "ZBL": 0.4299, "Kr–C": 0.4266, "Molière": 0.4523}, "formulas'_errors_in_%_of_r²SCAN's_distance": {"ZBL": 0.7, "Kr–C": 0.0, "Molière": 6.0}, "of_the_methods_but_Hartree–Fock": {"spread_in_%_of_r²SCAN's_distance": 0.2, "against_ZBL": "all stop the atoms closer together"}}]}, "momentum_transfer_cross_section": {"about": "The classical scattering integral of 1 − cos θ over the impact area, at that energy in the centre-of-mass frame, by our own quadrature. A calculated curve counts only where it's positive, so the pair's attraction is left out. The nuclear stopping is the energy that the moving atom loses to one at rest, integrated over the impact area, and so is that area times half its loss in a head-on collision. It's for the elements' mean masses, and leaves out electronic stopping.", "values": [{"energy_eV": 100, "area_Å²": {"r²SCAN": 3.85, "LDA": 3.79, "PBE0": 3.87, "ωB97M-V": 3.88, "MP2": 3.8, "CCSD(T)": 3.87, "ZBL": 4.7, "Kr–C": 4.48, "Molière": 5.01}, "formulas'_errors_in_%_of_r²SCAN's_area": {"ZBL": 22.0, "Kr–C": 16.3, "Molière": 30.1}, "nuclear_stopping": {"Fe on Pd": {"energy_in_the_laboratory_eV": 152, "eV_Å²": {"r²SCAN": 265.0, "ZBL": 323.0}}, "Pd on Fe": {"energy_in_the_laboratory_eV": 291, "eV_Å²": {"r²SCAN": 505.0, "ZBL": 616.0}}}}, {"energy_eV": 300, "area_Å²": {"r²SCAN": 2.44, "LDA": 2.42, "PBE0": 2.44, "ωB97M-V": 2.44, "MP2": 2.43, "CCSD(T)": 2.44, "ZBL": 2.82, "Kr–C": 2.74, "Molière": 3.18}, "formulas'_errors_in_%_of_r²SCAN's_area": {"ZBL": 15.7, "Kr–C": 12.3, "Molière": 30.3}, "nuclear_stopping": {"Fe on Pd": {"energy_in_the_laboratory_eV": 457, "eV_Å²": {"r²SCAN": 504.0, "ZBL": 583.0}}, "Pd on Fe": {"energy_in_the_laboratory_eV": 872, "eV_Å²": {"r²SCAN": 960.0, "ZBL": 1110.0}}}}, {"energy_eV": 1000, "area_Å²": {"r²SCAN": 1.38, "LDA": 1.37, "PBE0": 1.38, "ωB97M-V": 1.38, "MP2": 1.38, "CCSD(T)": 1.38, "ZBL": 1.49, "Kr–C": 1.46, "Molière": 1.73}, "formulas'_errors_in_%_of_r²SCAN's_area": {"ZBL": 8.2, "Kr–C": 5.7, "Molière": 25.4}, "nuclear_stopping": {"Fe on Pd": {"energy_in_the_laboratory_eV": 1525, "eV_Å²": {"r²SCAN": 948.0, "ZBL": 1030.0}}, "Pd on Fe": {"energy_in_the_laboratory_eV": 2906, "eV_Å²": {"r²SCAN": 1810.0, "ZBL": 1950.0}}}}, {"energy_eV": 3000, "area_Å²": {"r²SCAN": 0.746, "LDA": 0.744, "PBE0": 0.745, "ωB97M-V": 0.746, "MP2": 0.747, "CCSD(T)": 0.746, "ZBL": 0.758, "Kr–C": 0.745, "Molière": 0.865}, "formulas'_errors_in_%_of_r²SCAN's_area": {"ZBL": 1.7, "Kr–C": -0.1, "Molière": 15.9}, "nuclear_stopping": {"Fe on Pd": {"energy_in_the_laboratory_eV": 4574, "eV_Å²": {"r²SCAN": 1540.0, "ZBL": 1570.0}}, "Pd on Fe": {"energy_in_the_laboratory_eV": 8717, "eV_Å²": {"r²SCAN": 2940.0, "ZBL": 2980.0}}}}]}, "electronic_states": {"about": "In r²SCAN. The screening is the energy as a share of the bare nuclei's repulsion. The spin is the excess of electrons with one spin over those with the other, or 2S. Where S² is well over S(S + 1), the determinant mixes several spin states, and its spin needn't be the true ground state's. Other methods' spins are given where their lowest configuration's differs. A dipole is positive if the second atom's end is. The next configuration's energy is over the lowest's, and is given only where one that was run lies within 1 eV. It has to differ in its numbers of σ, π, δ or φ electrons, or of doubly filled orbitals.", "values": [{"distance_Å": 0.3, "screening": 0.134, "electrons": "30 σ, 30 π, 12 δ", "spin": 2, "S²": 2.0, "highest_filled_level_eV": -4.73, "dipole_D": 0.5, "starts_tried": 9}, {"distance_Å": 0.35, "screening": 0.105, "electrons": "29 σ, 31 π, 12 δ", "spin": 2, "S²": 2.01, "highest_filled_level_eV": -4.3, "dipole_D": 1.98, "next_configuration_eV": 0.12, "starts_tried": 11}, {"distance_Å": 0.4, "screening": 0.0836, "electrons": "29 σ, 31 π, 12 δ", "spin": 2, "S²": 2.01, "highest_filled_level_eV": -4.87, "dipole_D": 1.97, "next_configuration_eV": 0.58, "starts_tried": 11}, {"distance_Å": 0.45, "screening": 0.0673, "electrons": "29 σ, 31 π, 12 δ", "spin": 2, "S²": 2.01, "highest_filled_level_eV": -4.72, "dipole_D": 2.25, "next_configuration_eV": 0.56, "starts_tried": 17}, {"distance_Å": 0.5, "screening": 0.0551, "electrons": "29 σ, 31 π, 12 δ", "spin": 2, "S²": 2.01, "highest_filled_level_eV": -4.19, "dipole_D": 3.27, "next_configuration_eV": 0.37, "starts_tried": 18}, {"distance_Å": 0.6, "screening": 0.0354, "electrons": "30 σ, 30 π, 12 δ", "spin": 2, "S²": 2.06, "highest_filled_level_eV": -4.42, "dipole_D": -0.5, "next_configuration_eV": 0.69, "starts_tried": 23}, {"distance_Å": 0.7, "screening": 0.0225, "electrons": "30 σ, 30 π, 12 δ", "spin": 2, "S²": 2.07, "highest_filled_level_eV": -4.3, "dipole_D": -0.55, "next_configuration_eV": 0.75, "starts_tried": 23}, {"distance_Å": 0.8, "screening": 0.0147, "electrons": "30 σ, 30 π, 12 δ", "spin": 2, "S²": 2.1, "highest_filled_level_eV": -4.4, "dipole_D": -0.66, "next_configuration_eV": 0.81, "starts_tried": 22}, {"distance_Å": 0.9, "screening": 0.00985, "electrons": "30 σ, 30 π, 12 δ", "spin": 2, "S²": 2.12, "highest_filled_level_eV": -4.46, "dipole_D": -0.67, "next_configuration_eV": 0.69, "starts_tried": 22}, {"distance_Å": 1.0, "screening": 0.00668, "electrons": "30 σ, 30 π, 12 δ", "spin": 2, "S²": 2.13, "highest_filled_level_eV": -4.39, "dipole_D": -0.4, "next_configuration_eV": 0.42, "starts_tried": 20}, {"distance_Å": 1.1, "screening": 0.00454, "electrons": "30 σ, 30 π, 12 δ", "spin": 2, "S²": 2.15, "highest_filled_level_eV": -4.16, "dipole_D": 0.28, "next_configuration_eV": 0.14, "starts_tried": 17}, {"distance_Å": 1.2, "screening": 0.00307, "electrons": "31 σ, 29 π, 12 δ", "spin": 2, "S²": 2.01, "highest_filled_level_eV": -4.05, "dipole_D": 0.41, "next_configuration_eV": 0.1, "starts_tried": 18}, {"distance_Å": 1.3, "screening": 0.00205, "electrons": "31 σ, 29 π, 12 δ", "spin": 2, "S²": 2.02, "highest_filled_level_eV": -3.97, "dipole_D": -0.05, "spin_in_other_methods": {"Hartree–Fock": 4, "MP2": 0}, "next_configuration_eV": 0.04, "starts_tried": 19}, {"distance_Å": 1.4, "screening": 0.0013, "electrons": "31 σ, 30 π, 11 δ", "spin": 4, "S²": 6.02, "highest_filled_level_eV": -4.04, "dipole_D": -0.46, "spin_in_other_methods": {"LDA": 2, "MP2": 2}, "next_configuration_eV": 0.43, "starts_tried": 18}, {"distance_Å": 1.5, "screening": 0.000773, "electrons": "31 σ, 30 π, 11 δ", "spin": 4, "S²": 6.03, "highest_filled_level_eV": -3.95, "dipole_D": -0.56, "spin_in_other_methods": {"MP2": 2}, "next_configuration_eV": 0.92, "starts_tried": 22}, {"distance_Å": 1.6, "screening": 0.000395, "electrons": "31 σ, 30 π, 11 δ", "spin": 4, "S²": 6.04, "highest_filled_level_eV": -3.77, "dipole_D": -0.4, "starts_tried": 23}, {"distance_Å": 1.8, "screening": -5.74e-05, "electrons": "31 σ, 30 π, 11 δ", "spin": 4, "S²": 6.05, "highest_filled_level_eV": -3.65, "dipole_D": -0.28, "next_configuration_eV": 0.74, "starts_tried": 18}, {"distance_Å": 2.0, "screening": -0.00026, "electrons": "31 σ, 30 π, 11 δ", "spin": 4, "S²": 6.08, "highest_filled_level_eV": -3.91, "dipole_D": -0.32, "next_configuration_eV": 0.5, "starts_tried": 19}]}, "convergence_with_the_basis": [{"distance_Å": 0.45, "r²SCAN_eV": {"double_zeta": 2615.5, "triple_zeta": 2577.3, "quadruple_zeta": 2571.2}, "triple_over_quadruple_in_%": 0.2}, {"distance_Å": 0.8, "r²SCAN_eV": {"double_zeta": 322.6, "triple_zeta": 316.3, "quadruple_zeta": 315.0}, "triple_over_quadruple_in_%": 0.4}, {"distance_Å": 1.3, "r²SCAN_eV": {"double_zeta": 27.93, "triple_zeta": 27.18, "quadruple_zeta": 27.11}, "triple_over_quadruple_in_%": 0.2}, {"distance_Å": 1.6, "r²SCAN_eV": {"double_zeta": 4.38, "triple_zeta": 4.252, "quadruple_zeta": 4.231}, "triple_over_quadruple_in_%": 0.5}], "against_VASP": {"about": "How close VASP's PAW files can come. These are other runs than those above: r²SCAN without spin and with Fermi smearing of 0.3 eV, for the pair and its atoms, so that both codes treat spin and occupations alike. The values are free energies. VASP had its PBE-made files, a cubic box of 11 Å and the stated cutoff. Its error is against PySCF with all electrons, and includes those of its frozen cores, its overlapping spheres, its cutoff and its box, and that of PySCF's basis. The box's reached 3.5% in tests with Cs, at 3 eV. VASP's error is given as a percentage only where the all-electron repulsion is over 3 eV. A null is a run that didn't converge or finish, as VASP's may not where its spheres overlap far.", "values": [{"distance_Å": 0.9, "all_electrons_eV": 186.0, "VASP_eV": {"Fe and Pd at 400 eV": 57.67, "Fe_pv and Pd_pv at 400 eV": 180.7, "Fe_sv_GW and Pd_sv_GW at 900 eV": 252.9}, "error_in_%": {"Fe and Pd at 400 eV": -69.0, "Fe_pv and Pd_pv at 400 eV": -2.9, "Fe_sv_GW and Pd_sv_GW at 900 eV": 35.9}}, {"distance_Å": 1.0, "all_electrons_eV": 112.5, "VASP_eV": {"Fe and Pd at 400 eV": 30.83, "Fe_pv and Pd_pv at 400 eV": 100.3, "Fe_sv_GW and Pd_sv_GW at 900 eV": 141.5}, "error_in_%": {"Fe and Pd at 400 eV": -72.6, "Fe_pv and Pd_pv at 400 eV": -10.8, "Fe_sv_GW and Pd_sv_GW at 900 eV": 25.8}}, {"distance_Å": 1.1, "all_electrons_eV": 68.36, "VASP_eV": {"Fe and Pd at 400 eV": 17.3, "Fe_pv and Pd_pv at 400 eV": 57.44, "Fe_sv_GW and Pd_sv_GW at 900 eV": 80.37}, "error_in_%": {"Fe and Pd at 400 eV": -74.7, "Fe_pv and Pd_pv at 400 eV": -16.0, "Fe_sv_GW and Pd_sv_GW at 900 eV": 17.6}}, {"distance_Å": 1.2, "all_electrons_eV": 41.23, "VASP_eV": {"Fe and Pd at 400 eV": 10.97, "Fe_pv and Pd_pv at 400 eV": 34.59, "Fe_sv_GW and Pd_sv_GW at 900 eV": 46.11}, "error_in_%": {"Fe and Pd at 400 eV": -73.4, "Fe_pv and Pd_pv at 400 eV": -16.1, "Fe_sv_GW and Pd_sv_GW at 900 eV": 11.8}}, {"distance_Å": 1.3, "all_electrons_eV": 24.33, "VASP_eV": {"Fe and Pd at 400 eV": 7.689, "Fe_pv and Pd_pv at 400 eV": 21.68, "Fe_sv_GW and Pd_sv_GW at 900 eV": 26.24}, "error_in_%": {"Fe and Pd at 400 eV": -68.4, "Fe_pv and Pd_pv at 400 eV": -10.9, "Fe_sv_GW and Pd_sv_GW at 900 eV": 7.9}}, {"distance_Å": 1.4, "all_electrons_eV": 13.81, "VASP_eV": {"Fe and Pd at 400 eV": 5.413, "Fe_pv and Pd_pv at 400 eV": 13.65, "Fe_sv_GW and Pd_sv_GW at 900 eV": 14.49}, "error_in_%": {"Fe and Pd at 400 eV": -60.8, "Fe_pv and Pd_pv at 400 eV": -1.2, "Fe_sv_GW and Pd_sv_GW at 900 eV": 4.9}}, {"distance_Å": 1.5, "all_electrons_eV": 7.238, "VASP_eV": {"Fe and Pd at 400 eV": 3.433, "Fe_pv and Pd_pv at 400 eV": 8.141, "Fe_sv_GW and Pd_sv_GW at 900 eV": 7.457}, "error_in_%": {"Fe and Pd at 400 eV": -52.6, "Fe_pv and Pd_pv at 400 eV": 12.5, "Fe_sv_GW and Pd_sv_GW at 900 eV": 3.0}}, {"distance_Å": 1.6, "all_electrons_eV": 3.096, "VASP_eV": {"Fe and Pd at 400 eV": 1.576, "Fe_pv and Pd_pv at 400 eV": 4.088, "Fe_sv_GW and Pd_sv_GW at 900 eV": 3.17}, "error_in_%": {"Fe and Pd at 400 eV": -49.1, "Fe_pv and Pd_pv at 400 eV": 32.0, "Fe_sv_GW and Pd_sv_GW at 900 eV": 2.4}}, {"distance_Å": 1.8, "all_electrons_eV": -1.087, "VASP_eV": {"Fe and Pd at 400 eV": -1.316, "Fe_pv and Pd_pv at 400 eV": -0.761, "Fe_sv_GW and Pd_sv_GW at 900 eV": -1.074}}, {"distance_Å": 2.0, "all_electrons_eV": -2.494, "VASP_eV": {"Fe and Pd at 400 eV": -2.555, "Fe_pv and Pd_pv at 400 eV": -2.443, "Fe_sv_GW and Pd_sv_GW at 900 eV": -2.491}}, {"distance_Å": 2.2, "all_electrons_eV": -2.716, "VASP_eV": {"Fe and Pd at 400 eV": -2.746, "Fe_pv and Pd_pv at 400 eV": -2.709, "Fe_sv_GW and Pd_sv_GW at 900 eV": -2.714}}]}, "notes_on_the_results": {"doubts": ["At 1.2, 1.5, 1.6 Å a coupled-cluster amplitude is over 0.25, so one determinant describes the pair poorly, and MP2 and CCSD(T) are less sure there.", "At 1.4 Å MP2 is over 1.5 eV and over 10% from CCSD(T), so its second order isn't enough there."]}, "run_times": ["a free atom's levels in PySCF, in r²SCAN and then Hartree–Fock, to choose its frozen core, 2 runs (1 atoms): 4 to 9 s each on 16 vCPUs (AMD EPYC).", "all-electron runs of a free atom in PySCF: a search of its configurations in r²SCAN, and then LDA, PBE0, ωB97M-V, Hartree–Fock, MP2 and CCSD(T), 2 runs (1 atoms): 96 to 110 s each on 16 vCPUs (AMD EPYC, Intel Xeon).", "all-electron runs of the pair at each distance in PySCF: a search of its configurations in r²SCAN, and then LDA, PBE0, ωB97M-V, Hartree–Fock, MP2 and CCSD(T) (2 atoms): 6,511 s on 32 vCPUs (AMD EPYC).", "a search of the pair's configurations, in all-electron Hartree–Fock in PySCF (2 atoms): 2,318 s on 16 vCPUs (AMD EPYC).", "all-electron runs of a free atom in PySCF, from each high-spin filling of its s and d orbitals: r²SCAN, LDA, PBE0, ωB97M-V, Hartree–Fock, MP2 and CCSD(T), 2 runs (1 atoms): 70 to 98 s each on 16 vCPUs (AMD EPYC).", "all-electron r²SCAN single points without spin in PySCF, of the pair and its atoms (2 atoms): 150 s on 16 vCPUs (AMD EPYC)."]}